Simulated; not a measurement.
{"formula": "EuRuOsP2", "space_group": "I-4m2", "property": "electric field gradients and quadrupole couplings", "method": {"name": "r²SCAN", "program": "dft", "known_error": "These runs use the DFT code's usual PAW data, as the ground state did."}, "notes": ["The gradients are for atoms at rest. Vzz is the tensor's principal value of largest size. A coupling is the size of eQVzz/h, for the isotope's tabulated quadrupole moment Q (Stone, IAEA, INDC(NDS)-0833, 2021).", "Spin–orbit coupling is left out, which can move the gradients at and beside Eu and Os. In our tests it moved some heavy elements' by next to nothing, and Bi's in Bi₂Se₃ by over half.", "We haven't compared a gradient at Eu with measurement, so the known error doesn't cover it.", "We haven't compared a gradient at Os with measurement, so the known error doesn't cover it.", "The gradients are those of the magnetic state, whose order, uneven filling of the orbitals or slight distortion can give a site a gradient or an asymmetry that the structure's symmetry forbids. Where it makes a site's atoms differ, the largest is given. An NQR line leaves out the hyperfine field of that order, which would split it.", "The remaining notes are on the crystal's structure and ground state.", "r²SCAN puts Eu's filled 4f levels too high, which narrows the gap of a compound of divalent Eu or closes it, and its volume can be 5% too small.", "r²SCAN can choose the wrong magnetic order in a metal."], "caution": "Some of these results are doubtful; see the notes after them.", "values": {"sites": {"Eu": {"Vzz_1e21_V_per_m2": -8.7, "asymmetry": 0.0, "isotope": "151Eu", "quadrupole_coupling_size_MHz": 190, "highest_NQR_line_MHz": 57.0}, "Ru": {"Vzz_1e21_V_per_m2": 5.31, "asymmetry": 0.0, "isotope": "101Ru", "quadrupole_coupling_size_MHz": 59.1, "highest_NQR_line_MHz": 17.7}, "Os": {"Vzz_1e21_V_per_m2": 18.6, "asymmetry": 0.0, "Vzz_axis": "along c", "isotope": "189Os", "quadrupole_coupling_size_MHz": 386, "highest_NQR_line_MHz": 193}, "P": {"Vzz_1e21_V_per_m2": 0.79, "asymmetry": 0.14}}}, "structure": {"cell": {"a": 4.039, "c": 10.763}, "sites": [["Eu", "2a", 0, 0, 0], ["Ru", "2c", 0, 0.5, 0.25], ["Os", "2d", 0, 0.5, 0.75], ["P", "4e", 0, 0, 0.3558]], "relaxed_in": "r²SCAN", "starting_structure": "a calculated one from the Open Quantum Materials Database"}, "ground_state": {"method": "r²SCAN", "program": "dft", "energy_above_hull_meV_per_atom": 0, "magnetic_order": "ferromagnetic"}, "notes_on_the_results": {"notes": ["By Löwdin's projections in the DFT code, Os's d orbitals hold 7.24 electrons, and dxy + dx²−y² − (dxz + dyz)/2 − dz² is −0.20, with z along the axis of Vzz. These counts move charge from anions to cations, so they compare only between sites with like neighbours, and to about 0.03 electron. A positive imbalance makes Vzz more positive, but uneven p orbitals, which aren't counted, often outweigh it.", "At Eu, Ru and P, a coarser mesh of k-points may change the gradient by up to a quarter, or by 0.04 × 10²¹ V/m² where it is small."]}, "run_times": {"this_property": ["r²SCAN single point with electric field gradients (5 atoms, 4,608 k-points, spin-polarised): 4.5 min on 4 vCPUs (Intel Xeon).", "r²SCAN single point with electric field gradients on a coarser k-mesh as a check (5 atoms, 2,048 k-points, spin-polarised): 2.1 min on 4 vCPUs (Intel Xeon).", "r²SCAN single point (5 atoms, 972 k-points, spin-polarised): 29 s on 4 vCPUs (AMD EPYC).", "Together these used 28 vCPU-minutes."]}}